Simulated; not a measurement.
{"formula": "AuF4", "space_group": "Fdd2", "property": "spontaneous polarisation and its reversal", "method": {"name": "r²SCAN, with a search for a non-polar structure from which the Berry phase could be followed, at 0 K", "program": "The DFT code, with our own scripts for that search", "known_error": "In our tests on eight crystals a second program repeated the reference's energy within about 4 meV per atom, but those references all had sound paths to their crystals, and lay less than 200 meV per atom above them."}, "notes": ["The reference was relaxed with its symmetry held, and is given with its own axes, origin and order of sites.", "The search went on to far references, which take a large shear, or a shift of over 1.2 Å for some atom or 0.56 Å as a root mean square.", "Of five far references that were found, DFT was given only the two that a learned potential, PET-OMat, chose after relaxing each itself. No value here is the potential's.", "References were sought only in the cell of the crystal's magnetic order. An antipolar order that needs a larger cell wasn't tried, and could lie far lower, even below the crystal.", "Beside a near reference, a far one is taken for the top of the polar well only where a firm path with a low barrier leads to it.", "The values leave out spin–orbit coupling.", "The remaining notes are on the crystal's structure and ground state.", "r²SCAN can choose the wrong magnetic order, or give one to a crystal that really has none."], "caution": "Some of these results are doubtful; see the notes after them.", "structure": {"cell": {"a": 9.63, "b": 10.308, "c": 5.6}, "sites": [["Au", "8a", 0, 0, 0], ["F", "16b", 0.115, 0.0765, 0.2564], ["F", "16b", 0.116, 0.0756, 0.7658]], "relaxed_in": "r²SCAN", "starting_structure": "a calculated one from the Alexandria database"}, "values": {"spontaneous_polarisation_μC_per_cm2": null, "switching_barrier_upper_bound_meV_per_atom": null, "polar_well_depth_upper_bound_meV_per_atom": 22.1, "ideal_switching_field_upper_bound_MV_per_cm": null, "reference_energy_above_the_crystal_meV_per_atom": 22.1, "reference_structure": {"space_group": "P-1", "cell": {"a": 5.693, "b": 5.694, "c": 5.878, "alpha": 64.58, "beta": 65.71, "gamma": 60.59}, "sites": [["Au", "2i", 0.1397, 0.3588, 0.251], ["F", "2i", 0.0152, 0.7263, 0.9921], ["F", "2i", 0.2169, 0.5218, 0.4889], ["F", "2i", 0.2517, 0.0038, 0.4982], ["F", "2i", 0.4849, 0.2537, 0.0031]]}}, "ground_state": {"method": "r²SCAN", "program": "dft", "energy_above_hull_meV_per_atom": 39, "magnetic_order": "antiferromagnetic"}, "notes_on_the_results": {"notes": ["No polarisation or barrier is given. The reference is a non-polar structure halfway to the reversed crystal, but its moments aren't the crystal's. Each atom is taken straight to a nearby place of its kind in the reversed copy, so routes on which a group turns far, and most on which layers slide, aren't tried.", "Another reference, in space group P-1, lies 31.6 meV per atom above the crystal. It gives no polarisation, since its moments aren't the crystal's.", "Another reference, in space group C2/m, lies 193 meV per atom above the crystal. It gives no polarisation, since it came out with no gap, or one under 0.15 eV, which in a magnet may be a failing of the calculation.", "A far one, in space group C2/m, lies 2.7 meV per atom below the crystal. It gives no polarisation, since its moments aren't the crystal's.", "A far one, in space group C2/c, lies 48.3 meV per atom above the crystal. It gives no polarisation, since its moments aren't the crystal's.", "A far reference lies below the crystal, so the crystal is at best metastable.", "The remaining notes are on the crystal's structure and ground state.", "In its magnetic order, a distortion strains the crystal by up to 0.2% and shifts atoms by up to 0.01 Å, which is averaged out in the structure that is given.", "Without a U, the gap in r²SCAN of a compound with moments on an open d shell can be several times too narrow."]}, "run_times": {"this_property": ["r²SCAN relaxation, 19 runs (20 atoms): from 13 s (80 k-points, 2 steps) to 2.0 min (360 k-points, spin-polarised, 6 steps) on 16 vCPUs (AMD EPYC), summing to 18 min.", "r²SCAN single point with band energies, 10 runs: from 9 s (10 atoms, 6×6×6 k-mesh, bands at 67 k-points) to 62 s (20 atoms, 140 k-points, bands at 275 k-points, spin-polarised) on 16 vCPUs (AMD EPYC), summing to 4.5 min.", "The learned potential PET-OMat, screening of polarisation-switching paths (20 atoms, 5 paths): 41 s on 4 vCPUs (AMD EPYC).", "r²SCAN single point (10 atoms, 7×7×7 k-mesh): 11 s on 16 vCPUs (AMD EPYC).", "Together these used 6.0 vCPU-hours."]}}